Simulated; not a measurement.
{"formula": "YScO2", "space_group": "R-3m", "property": "Bader charges", "method": {"name": "r²SCAN, with Bader's analysis of the density", "program": "our DFT code", "known_error": "In our tests on over 100 crystals, our DFT code's and VASP's mean charges of an element differed by 0.01 e in the median, and by about 0.3 e at most, in perchlorates, where our DFT code's match a calculation with all the electrons."}, "notes": ["A Bader charge is not an oxidation state: in a salt it's usually smaller, and in an alloy it also counts how the atoms share the space.", "Our own script averages the atoms' charges, and gives any maximum of the density on a bond between two like atoms of a non-metal or metalloid to those atoms.", "Electrons between the atoms, as in an electride, count as an atom's unless the density has a maximum there."], "caution": "The crystal's structure or ground state is in some doubt; see the notes after the results.", "values": {"mean_charges_e": {"Y": 2.18, "Sc": 0.82, "O": -1.5}, "mean_basin_volumes_Å3": {"Y": 12.9, "Sc": 23.1, "O": 15.4}}, "structure": {"cell": {"a": 3.559, "c": 18.275}, "sites": [["Y", "3a", 0, 0, 0], ["Sc", "3b", 0, 0, 0.5], ["O", "6c", 0, 0, 0.3898]], "relaxed_in": "r²SCAN", "starting_structure": "a calculated one from the Materials Project"}, "ground_state": {"method": "r²SCAN", "program": "our DFT code", "energy_above_hull_meV_per_atom": 68, "magnetic_order": "none"}, "notes_on_the_results": {"notes": ["The remaining notes are on the crystal's structure and ground state.", "The ground state's bands, in r²SCAN, touch or overlap only slightly, and that functional can close a real gap."]}, "run_times": {"this_property": ["Our DFT code, r²SCAN single point with Bader charges (4 atoms, 4,000 k-points): 23 s on 4 vCPUs (AMD EPYC)."]}}